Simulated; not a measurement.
{"formula": "Ni5SiP", "space_group": "P4/mmm", "property": "plasma frequency and Fermi velocity", "method": {"name": "r²SCAN", "program": "The DFT code and BoltzTraP2 26.3.1", "known_error": "In our tests on 28 metals, its plasma frequencies missed the measured ones by 13% in the median and were mostly too high, most of all in the magnets Fe and FeSn, at 1.7 and 2.6 times the measured."}, "notes": ["BoltzTraP2 interpolated the bands from 250 irreducible k-points. The sums over the Fermi surface are at 300 K, without spin–orbit coupling. The plasma frequency is Drude's, unscreened. All electrons are taken to have one mean free path λ, which isn't calculated. Correlations that make electrons heavier are left out."], "structure": {"cell": {"a": 3.562, "c": 6.021}, "sites": [["Ni", "1a", 0, 0, 0], ["Ni", "4i", 0, 0.5, 0.2799], ["Si", "1c", 0.5, 0.5, 0], ["P", "1b", 0, 0, 0.5]], "relaxed_in": "r²SCAN", "starting_structure": "a calculated one from the Alexandria database"}, "values": {"plasma_frequency_eV": 3.73, "rms_fermi_velocity_1e5_m_per_s": 3.06, "resistivity_times_mean_free_path_1e-16_ohm_m2": 12.4, "lowest_plasma_frequency_eV": 3.65, "highest_plasma_frequency_eV": 3.88, "resistivity_times_mean_free_path_along_best_axis_1e-16_ohm_m2": 12.3, "resistivity_times_mean_free_path_along_worst_axis_1e-16_ohm_m2": 12.4}, "ground_state": {"method": "r²SCAN", "program": "dft", "energy_above_hull_meV_per_atom": 0, "magnetic_order": "none"}, "notes_on_the_results": {"notes": ["The plasma frequency is 3.65 eV in the ab plane and 3.88 along c, with a root mean square of 3.73. On their own k-mesh, these sums have 0.62 states per eV and atom at the Fermi level.", "The resistivity times λ is 12.4 × 10⁻¹⁶ Ω m² in the ab plane and 12.3 along c, with a harmonic mean of 12.4."]}, "run_times": {"this_property": ["r²SCAN single point with band energies, 3 runs (7 atoms, 576 k-points): from 13 s (bands at 105 k-points) to 16 s (bands at 320 k-points) on 4 vCPUs (AMD EPYC), summing to 43 s.", "BoltzTraP2, band interpolation and Boltzmann transport, 2 runs (7 atoms, 5 bands): 5 s (105 irreducible k-points) and 5 s (250 irreducible k-points) on 4 vCPUs (Intel Xeon).", "Together these used 3.5 vCPU-minutes."]}}